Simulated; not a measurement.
{"formula": "SrGe2O5", "space_group": "Cmce", "property": "electric field gradients and quadrupole couplings", "method": {"name": "r²SCAN", "program": "dft", "known_error": "In our tests on 74 crystals, 83 quadrupole couplings of various elements lay typically 10% from the measured ones, and within 25% four times in five, though small ones can be far off."}, "notes": ["The gradients are for atoms at rest. Vzz is the tensor's principal value of largest size. A coupling is the size of eQVzz/h, for the isotope's tabulated quadrupole moment Q (Stone, IAEA, INDC(NDS)-0833, 2021). A site's number counts its element's sites in the structure's order.", "The remaining notes are on the crystal's structure and ground state.", "The gap in r²SCAN is typically 20 to 30% too narrow, by our tests."], "caution": "Some of these results are doubtful; see the notes after them.", "structure": {"cell": {"a": 5.463, "b": 9.726, "c": 13.768}, "sites": [["Sr", "8f", 0, 0.162, 0.0833], ["Ge", "8f", 0, 0.0052, 0.6365], ["Ge", "8f", 0, 0.1735, 0.8214], ["O", "8e", 0.25, 0.2501, 0.25], ["O", "8f", 0, 0.0046, 0.7623], ["O", "8f", 0, 0.1672, 0.4059], ["O", "16g", 0.2419, 0.0935, 0.9126]], "relaxed_in": "r²SCAN", "starting_structure": "a calculated one from the Open Quantum Materials Database"}, "values": {"sites": {"Sr": {"Vzz_1e21_V_per_m2": 0.88, "asymmetry": 0.18, "isotope": "87Sr", "quadrupole_coupling_size_MHz": 6.5, "highest_NQR_line_MHz": 1.08}, "Ge1": {"Vzz_1e21_V_per_m2": -2.57, "asymmetry": 0.19, "isotope": "73Ge", "quadrupole_coupling_size_MHz": 12.2, "highest_NQR_line_MHz": 2.02}, "Ge2": {"Vzz_1e21_V_per_m2": 3.11, "asymmetry": 0.36, "isotope": "73Ge", "quadrupole_coupling_size_MHz": 14.7, "highest_NQR_line_MHz": 2.43}, "O1": {"Vzz_1e21_V_per_m2": 10.7, "asymmetry": 0.09, "Vzz_axis": "at 24° to its shortest bond (to Ge)", "isotope": "17O", "quadrupole_coupling_size_MHz": 6.62, "highest_NQR_line_MHz": 1.98}, "O2": {"Vzz_1e21_V_per_m2": -11.1, "asymmetry": 0.95, "Vzz_axis": "along a", "isotope": "17O", "quadrupole_coupling_size_MHz": 6.88, "highest_NQR_line_MHz": 1.84}, "O3": {"Vzz_1e21_V_per_m2": 10.8, "asymmetry": 0.28, "Vzz_axis": "along b", "isotope": "17O", "quadrupole_coupling_size_MHz": 6.68, "highest_NQR_line_MHz": 1.97}, "O4": {"Vzz_1e21_V_per_m2": 10.2, "asymmetry": 0.35, "Vzz_axis": "at 16° to its shortest bond (to Ge)", "isotope": "17O", "quadrupole_coupling_size_MHz": 6.29, "highest_NQR_line_MHz": 1.84}}}, "ground_state": {"method": "r²SCAN", "program": "dft", "energy_above_hull_meV_per_atom": 19, "magnetic_order": "none"}, "notes_on_the_results": {"notes": ["By Löwdin's projections, O1's p orbital along the axis of Vzz holds 1.50 electrons, and the two across it 1.78 each on average; O2's p orbital along the axis of Vzz holds 1.84 electrons, and the two across it 1.60 each on average; O3's p orbital along the axis of Vzz holds 1.50 electrons, and the two across it 1.76 each on average. These counts move charge from anions to cations, so they compare only between sites with like neighbours, and to about 0.03 electron. In our tests such counts followed large changes of a gradient, but not always those of about 10%.", "Where the asymmetry is near 1, Vzz's sign and axis say little.", "The remaining notes are on the crystal's structure and ground state.", "Another structure of this formula, one built by analogy in space group P-1, lies 9 meV per atom below the crystal."]}, "run_times": {"this_property": ["r²SCAN single point with electric field gradients (32 atoms, 147 k-points): 10 s on 16 vCPUs (AMD EPYC).", "r²SCAN single point (32 atoms, 147 k-points): 16 s on 16 vCPUs (AMD EPYC).", "Together these used 6.9 vCPU-minutes."]}}